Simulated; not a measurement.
{"formula": "RuIn3", "space_group": "P4_2/mnm", "property": "an insulator's quasiparticle gap, as photoemission measures it", "method": {"name": "G₀W₀, starting from the crystal as relaxed in r²SCAN", "program": "dft", "settings": {"start": "HSE06"}, "as_run": ["G₀W₀ from HSE06, by the DFT code, on the structure that r²SCAN relaxed in the DFT code, with the screening's full dependence on frequency and without spin–orbit coupling or phonons."], "by_quantity": ["band gap, least direct gap: G₀W₀ from HSE06"], "in_general": "One step of many-body perturbation theory corrects a starting functional's band edges for screened exchange and correlation. Excitons, phonons and spin–orbit coupling, which usually lower absorption edges, are left out. Started from r²SCAN it averaged 0.1 eV above 24 simple solids' measured gaps, and started from HSE06 0.3, scattering by 0.2. From r²SCAN, shallow filled d levels left gaps too narrow, by 1.4 eV in CuCl and 0.5 in ZnO, probably partly because our basis is incomplete. The DFT code calculates the quasiparticle levels. Our own scripts extrapolate them in plane waves and k-points, interpolate the corrections onto the crystal's denser bands, and for heavy atoms may estimate spin–orbit coupling from its effect in r²SCAN."}, "notes": ["G₀W₀ from HSE06, by the DFT code, on the structure that r²SCAN relaxed in the DFT code, with the screening's full dependence on frequency and without spin–orbit coupling or phonons."], "caution": "Some of these results are doubtful; see the notes after them.", "values": {"band_gap_by_G₀W₀_from_HSE06_in_eV": 0.55, "least_direct_gap_by_G₀W₀_from_HSE06_in_eV": 1.01, "excess_of_the_least_direct_gap_over_the_band_gap_by_G₀W₀_from_HSE06_in_eV": 0.46}, "structure": {"cell": {"a": 7.023, "c": 7.298}, "sites": [["Ru", "4f", 0.1561, 0.1561, 0], ["In", "4c", 0, 0.5, 0], ["In", "8j", 0.3449, 0.3449, 0.2636]], "relaxed_in": "r²SCAN", "starting_structure": "a calculated one from the Materials Project"}, "notes_on_the_results": {"notes": ["Band gap by G₀W₀: 0.55 eV, indirect, from a point near k = (0.46, 0.42, 0.5) to a point near k = (0, 0, 0.4). The least direct gap is 1.01 eV, at M. Here k is in the reciprocal axes of the conventional cell.", "In HSE06, G₀W₀'s two edge states lie 0.58 eV apart. With bare exact exchange in place of HSE06's exchange and correlation they would lie 4.1 eV apart, so screening takes back 3.6 eV. The quasiparticles' weights Z are 0.78 at the top and 0.77 at the bottom.", "Convergence: 32 k-points, with the screening and the empty bands cut off at 100 eV, give an unconverged 0.51 eV. Extrapolating the mesh, from 16 and 32 points, changes that by 0.00 eV. Extrapolating the basis, by runs with harder PAW files and cutoffs of up to 260 eV on a coarser mesh, and by a remainder that is fitted to higher cutoffs in small cells, changes it by +0.04 eV. An edge lies between the mesh's points, where the correction is interpolated. The numerical error is about ±0.08 eV, mostly from the basis.", "Spin–orbit coupling changes r²SCAN's gap by under 0.02 eV."], "on_the_method": {"caveats": ["An edge lies between the mesh's points, where the correction is interpolated. The numerical error is about ±0.08 eV, mostly from the basis."], "uncertainty_of_the_calculation": {"band gap": "0.08 eV"}}}, "run_times": {"this_calculation": ["G₀W₀@HSE06 quasiparticle energies with their ground state, 4 runs (16 atoms): from 47 s (2 k-points, 1,037 bands, 105 eV screening cutoff) to 3.2 min (2 k-points, 3,585 bands, 260 eV screening cutoff) on 16 vCPUs (Intel Xeon), summing to 6.5 min.", "G₀W₀@HSE06 quasiparticle energies with their ground state (16 atoms, 32 k-points, 927 bands, 100 eV screening cutoff): 64 s on 60 vCPUs (AMD EPYC).", "G₀W₀@HSE06 quasiparticle energies with their ground state (16 atoms, 2 k-points, 927 bands, 100 eV screening cutoff): 37 s on 4 vCPUs (AMD EPYC).", "r²SCAN single point with band energies, 2 runs (16 atoms, 108 k-points): 10 s (bands at 3 k-points) and 11 s (bands at 4 k-points) on 4 vCPUs (AMD EPYC).", "r²SCAN+SOC single point with band energies (16 atoms, 48 k-points, with a search for the band edges over many further k-points): 46 s on 16 vCPUs (Intel Xeon).", "Together these used 3.1 vCPU-hours."]}}